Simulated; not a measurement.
{"formula": "ZnSnP14", "space_group": "Pnma", "property": "band gap under pressure", "method": {"name": "r²SCAN, from cells of slightly less and more volume with the shape and atoms relaxed, at 0 K", "program": "dft", "known_error": "In our tests of r²SCAN on nine mostly stiff crystals without moments, the gap's dE/d ln V was on average 1.0 eV from the measured one and its dE/dP 7 meV per GPa, though a soft crystal's error per GPa can be many times that."}, "notes": ["The slopes leave out spin–orbit coupling, which can change them.", "The remaining notes are on the crystal's structure and ground state.", "The gap in r²SCAN is typically 20 to 30% too narrow, by our tests."], "caution": "Some of these results are doubtful; see the notes after them.", "structure": {"cell": {"a": 12.928, "b": 9.809, "c": 10.717}, "sites": [["Zn", "4c", 0.1728, 0.25, -0.0061], ["Sn", "4c", 0.3252, 0.25, 0.5936], ["P", "4c", 0.0262, 0.25, 0.8453], ["P", "4c", 0.0951, 0.25, 0.3946], ["P", "4c", 0.3168, 0.25, 0.8468], ["P", "4c", 0.4516, 0.25, 0.2228], ["P", "8d", 0.0239, 0.5776, 0.8521], ["P", "8d", 0.0573, 0.0825, 0.7135], ["P", "8d", 0.0874, 0.5773, 0.4101], ["P", "8d", 0.1434, 0.0523, 0.1242], ["P", "8d", 0.1869, 0.0785, 0.3204]], "relaxed_in": "r²SCAN", "starting_structure": "a calculated one from the Materials Project"}, "values": {"gap_slope_with_pressure_meV_per_GPa": null, "gap_slope_with_log_volume_eV": null, "least_direct_gap_slope_with_log_volume_eV": null, "hydrostatic_bulk_modulus_GPa": 22.6}, "ground_state": {"method": "r²SCAN", "program": "dft", "energy_above_hull_meV_per_atom": 0, "band_gap_eV": 1.43, "band_gap_with_spin_orbit_eV": 1.43, "magnetic_order": "none"}, "notes_on_the_results": {"notes": ["With 2% less and more volume (steps of 0.02 in ln V), and the shape and atoms relaxed, the pressure changes by +0.48 and −0.42 GPa, which is a bulk modulus of 22.6 GPa. Each 1% of volume changes a by 0.55%, b by 0.06% and c by 0.38%.", "The r²SCAN gap changes by −44 meV when squeezed and by +34 meV when stretched. Those make no single slope, as the bottom of the conduction bands moves to another k-point when squeezed. The squeezed side alone gives a dE/d ln V of 2.19 eV and the stretched side 1.72, and neither counts as a result.", "The least direct gap is given no slope, since the cell folds the bands of a smaller one."]}, "run_times": {"this_property": ["r²SCAN relaxation in a fixed cell, 6 runs (64 atoms, 36 k-points): from 39 s (3 steps) to 70 s (6 steps) on 16 vCPUs (AMD EPYC), summing to 5.3 min.", "r²SCAN single point with band energies, 3 runs (64 atoms, 8 k-points, bands at 64 k-points): 55 to 62 s each on 16 vCPUs (AMD EPYC), summing to 3.0 min.", "Together these used 2.2 vCPU-hours."]}}